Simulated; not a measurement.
{"formula": "SrCaMgAs2", "space_group": "Cmc2_1", "property": "large polarons", "method": {"name": "r²SCAN+rVV10, by Fröhlich's model and Feynman's solution of it, from the band masses, the Born charges and the vibrations at Γ, with the response to a field in r²SCAN", "program": "dft", "known_error": "In our tests on six simple semiconductors and halides, the electrons' coupling lay within 20% of the value that follows from measurements in five (listed by Devreese, arXiv:cond-mat/0004497) and was half of it in CuCl (whose measured phonon we took from memory), and holes, edges of d or f bands and compounds of Pb, Bi or Po weren't tested."}, "notes": ["Spin–orbit coupling is left out. Where an edge is made of the levels of As, other than s levels, it can change that carrier's mass severalfold, and the other values change with the mass.", "Masses are in electron masses, at the polar phonons' energy from each band edge, and α is the Fröhlich coupling. The model leaves out short-range forces, which can trap a carrier whatever its α.", "Here k is in the reciprocal vectors of the cell that is given.", "The remaining notes are on the crystal's structure and ground state.", "The gap in r²SCAN+rVV10 is typically 20 to 30% too narrow, by our tests."], "caution": "Some of these results are doubtful; see the notes after them.", "structure": {"cell": {"a": 4.376, "b": 16.999, "c": 7.066}, "sites": [["Sr", "4a", 0, 0.1994, 0], ["Ca", "4a", 0, 0.0282, 0.309], ["Mg", "4a", 0, 0.404, 0.1455], ["As", "4a", 0, 0.1695, 0.5476], ["As", "4a", 0, 0.4419, 0.519]], "relaxed_in": "r²SCAN+rVV10", "starting_structure": "a calculated one, made by putting other elements into a structure from the Materials Project or the Crystallography Open Database and relaxing it with the learned potential PET-OMat"}, "values": {"electron_frohlich_coupling": 0.965, "electron_polaron_binding_meV": 25, "electron_polaron_mass_m_e": 0.42, "hole_frohlich_coupling": 1.01, "hole_polaron_binding_meV": 27, "hole_polaron_mass_m_e": 0.49, "mean_longitudinal_polar_phonon_meV": 26}, "ground_state": {"method": "r²SCAN+rVV10", "program": "dft", "energy_above_hull_meV_per_atom": 0, "magnetic_order": "none"}, "notes_on_the_results": {"notes": ["ε∞ is 7.73 and ε₀ is 15.2, and 1/ε∞ − 1/ε₀, as a mean over directions, is 0.0634. The longitudinal polar modes that screen most lie between 13 and 39 meV. One mean stands for them only roughly.", "Electrons, at the zone-boundary point k = (0, 1, 0): the conductivity mass is 0.34, and α uses ⟨√m⟩² = 0.41. Summed over the polar modes, α is 0.96, and with a mean phonon of 26 meV the length √(ħ/2mω) is 19.0 Å. The polaron is bound by 24.9 meV, and its mass is 0.42. With the band's anisotropy, the coupling is taken to add to the polaron's mass as α = 1.17 would in a round band. By direction and band, the masses run from about 0.16 to 0.87 or more, so one mass stands for them only roughly.", "Holes, at Γ: the conductivity mass is 0.37, and α uses ⟨√m⟩² = 0.49. Summed over the polar modes, α is 1.01, and with a mean phonon of 26 meV the length √(ħ/2mω) is 17.1 Å. The polaron is bound by 27.0 meV, and its mass is 0.49. With the band's anisotropy, the coupling is taken to add to the polaron's mass as α = 1.48 would in a round band. By direction and band, the masses run from about 0.15 to 1.4 or more, so one mass stands for them only roughly.", "With so narrow a calculated gap, ε∞ and a light band's mass can be far off, and the polarons' values with them."]}, "run_times": {"this_property": ["r²SCAN+rVV10 finite-difference Γ-point phonons with their ground state (10 atoms, 60 k-points): 2.0 min on 16 vCPUs (Intel Xeon).", "r²SCAN DFPT permittivity and Born charges with their ground state (10 atoms, 60 k-points, 300-point k-mesh for the density and further k-points of its own for the field's response): 70 s on 16 vCPUs (AMD EPYC).", "r²SCAN+rVV10 single point with band energies, 2 runs (10 atoms, 40 k-points, bands at 56 k-points): 10 to 12 s each on 16 vCPUs (AMD EPYC).", "Together these used 56 vCPU-minutes."]}}